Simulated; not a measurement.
{"formula": "Zr6BiSb", "space_group": "Pm-3", "property": "electric field gradients and quadrupole couplings", "method": {"name": "r²SCAN", "program": "dft", "known_error": "In our tests on 74 crystals, 83 quadrupole couplings of various elements lay typically 10% from the measured ones, and within 25% four times in five, though small ones can be far off."}, "notes": ["The gradients are for atoms at rest. Vzz is the tensor's principal value of largest size. A coupling is the size of eQVzz/h, for the isotope's tabulated quadrupole moment Q (Stone, IAEA, INDC(NDS)-0833, 2021).", "Spin–orbit coupling is left out, which can move the gradients at and beside Bi and Sb. In our tests it moved some heavy elements' by next to nothing, and Bi's in Bi₂Se₃ by over half."], "structure": {"cell": {"a": 5.649}, "sites": [["Zr", "6f", 0.2523, 0, 0.5], ["Bi", "1a", 0, 0, 0], ["Sb", "1b", 0.5, 0.5, 0.5]], "relaxed_in": "r²SCAN", "starting_structure": "a calculated one from the Alexandria database"}, "values": {"sites": {"Zr": {"Vzz_1e21_V_per_m2": 6.5, "asymmetry": 0.13, "Vzz_axis": "along ⟨100⟩ (towards a neighbouring Zr)", "isotope": "91Zr", "quadrupole_coupling_size_MHz": 27.7, "highest_NQR_line_MHz": 8.27}, "Bi": {"Vzz_1e21_V_per_m2": 0.0}, "Sb": {"Vzz_1e21_V_per_m2": 0.0}}}, "ground_state": {"method": "r²SCAN", "program": "dft", "energy_above_hull_meV_per_atom": 81, "magnetic_order": "none"}, "notes_on_the_results": {"notes": ["Among the atoms of Zr, Vzz lies along 3 different directions."]}, "run_times": {"this_property": ["r²SCAN single point with electric field gradients (8 atoms, 2,662 k-points): 11 s on 16 vCPUs (AMD EPYC).", "r²SCAN single point with electric field gradients (8 atoms, 1,024 k-points): 15 s on 4 vCPUs (AMD EPYC).", "Together these used 3.9 vCPU-minutes."]}}